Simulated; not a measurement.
{"formula": "Te3Se", "space_group": "Pmmn", "property": "electric field gradients and quadrupole couplings", "method": {"name": "r²SCAN+rVV10", "program": "dft", "known_error": "In our tests on 74 crystals, 83 quadrupole couplings of various elements lay typically 10% from the measured ones, and within 25% four times in five, though small ones can be far off."}, "notes": ["The gradients are for atoms at rest. Vzz is the tensor's principal value of largest size. A site's number counts its element's sites in the structure's order.", "Spin–orbit coupling is left out, which can move the gradients at and beside Te. In our tests it moved some heavy elements' by next to nothing, and Bi's in Bi₂Se₃ by over half."], "caution": "Some of these results are doubtful; see the notes after them.", "structure": {"origin_choice": 2, "cell": {"a": 8.168, "b": 11.864, "c": 7.519}, "sites": [["Te", "2a", 0.25, 0.25, 0.0147], ["Te", "4e", 0.25, 0.5937, 0.3503], ["Te", "4f", 0.0039, 0.25, 0.4861], ["Te", "8g", 0.0025, 0.5798, 0.8315], ["Se", "2b", 0.25, 0.75, 0.0846], ["Se", "4e", 0.25, 0.0459, 0.6775]], "relaxed_in": "r²SCAN+rVV10", "starting_structure": "a calculated one from the Alexandria database"}, "values": {"sites": {"Te1": {"Vzz_1e21_V_per_m2": -25.4, "asymmetry": 0.59}, "Te2": {"Vzz_1e21_V_per_m2": 19.8, "asymmetry": 0.84}, "Te3": {"Vzz_1e21_V_per_m2": -33.8, "asymmetry": 0.25}, "Te4": {"Vzz_1e21_V_per_m2": 39.8, "asymmetry": 0.99}, "Se1": {"Vzz_1e21_V_per_m2": -37.0, "asymmetry": 0.13, "Vzz_axis": "along a"}, "Se2": {"Vzz_1e21_V_per_m2": -13.5, "asymmetry": 0.32, "Vzz_axis": "towards a neighbouring Te"}}}, "ground_state": {"method": "r²SCAN+rVV10", "program": "dft", "energy_above_hull_meV_per_atom": 117, "magnetic_order": "none"}, "notes_on_the_results": {"notes": ["By Löwdin's projections, Se1's p orbital along the axis of Vzz holds 1.76 electrons, and the two across it 1.31 each on average; Se2's p orbital along the axis of Vzz holds 1.55 electrons, and the two across it 1.38 each on average. These counts move charge from anions to cations, so they compare only between sites with like neighbours, and to about 0.03 electron. In our tests such counts followed large changes of a gradient, but not always those of about 10%.", "At Te1, Te2, Te3 and Te4, a coarser mesh of k-points may change the gradient by up to a quarter, or by 0.04 × 10²¹ V/m² where it is small.", "Where the asymmetry is near 1, Vzz's sign and axis say little.", "The remaining notes are on the crystal's structure and ground state.", "Spin–orbit coupling takes the ground state's density of states at the Fermi level from 0.24 to 0.31 per eV per atom."]}, "run_times": {"this_property": ["r²SCAN+rVV10 single point with electric field gradients, 2 runs (24 atoms): 24 s (280 k-points) and 41 s (120 k-points) on 16 vCPUs.", "r²SCAN+rVV10 single point (24 atoms, 120 k-points): 24 s on 16 vCPUs (AMD EPYC).", "Together these used 24 vCPU-minutes."]}}